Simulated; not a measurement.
{"formula": "TiRh7", "space_group": "Fm-3m", "property": "relaxed structure and formation energy", "method": {"name": "r²SCAN", "program": "dft", "known_error": "On alloys and other crystals with few anions or none in our tests, it missed measured formation enthalpies by 0.05 eV per atom and volumes by 1.5% on average. Its competing phases and elements may have used any of our builds. Put on one zero, their energies agreed within 0.13 meV per atom in nine of ten, but about one magnetic run in fifty ended in another state."}, "notes": ["A learned potential took the relaxation's first steps, and DFT finished it. No distortion of lower symmetry was looked for, except any that an order of spins or orbitals brings, so the crystal may be unstable against one.", "The hull is built from a list of measured and predicted phases of these elements, in the same method. Most of those were relaxed by a learned potential and then loosely by DFT, which in a few left the potential's cell as it was.", "In our tests the cohesive energies of 22 transition metals missed by 0.4 eV per atom on average, and a compound carries its elements' errors in proportion.", "The states at the Fermi level are averaged over about 0.1 eV.", "A label such as Rh1 counts that element's sites, in the structure's order.", "The formation energy is relative to ω-Ti (lower in r²SCAN than its usual form) and fcc Rh.", "Our list of phases has no other structure of this formula, so none was compared."], "values": {"formation_energy_eV_per_atom": -0.354, "energy_above_hull_meV_per_atom": 0, "cohesive_energy_eV_per_atom": 5.7, "band_gap_eV": 0.0, "states_at_fermi_level_per_eV_per_atom": 0.79, "unenhanced_sommerfeld_coefficient_mJ_per_K2_per_mol_of_atoms": 1.86, "density_g_per_cm3": 11.54, "volume_Å3_per_atom": 13.82, "magnetic_order": "none", "dimensions_of_bonding": 3, "is_polar": false, "nearest_neighbours_Å": {"Rh–Rh": 2.69, "Ti–Rh": 2.69}, "neighbours": {"Ti": "12 Rh at 2.69 Å [cuboctahedron]", "Rh1": "12 Rh at 2.69 Å [cuboctahedron]", "Rh2": "2 Ti at 2.69 Å and 10 Rh at 2.69 Å [cuboctahedron]"}, "lowest_mixture_of_other_formulas": [{"formula": "TiRh3", "space_group": "Pm-3m", "share_of_atoms": 0.5, "formation_energy_eV_per_atom": -0.671, "structure_is_from": "the Materials Project"}, {"formula": "Rh", "share_of_atoms": 0.5}], "energy_above_that_mixture_meV_per_atom": -18}, "structure": {"cell": {"a": 7.619}, "sites": [["Ti", "4a", 0, 0, 0], ["Rh", "4b", 0.5, 0.5, 0.5], ["Rh", "24d", 0, 0.25, 0.25]], "relaxed_in": "r²SCAN", "before_relaxation": {"source": "a calculated one from the Alexandria database", "space_group": "Fm-3m", "cell": {"a": 7.69}, "sites": [["Ti", "4a", 0, 0, 0], ["Rh", "4b", 0.5, 0.5, 0.5], ["Rh", "24d", 0, 0.25, 0.25]]}}, "notes_on_the_results": {"notes": ["The relaxed crystal is itself among the listed phases, one from Alexandria.", "No lower state came from starting with parallel or opposed spins."]}, "run_times": {"relaxation_and_ground_state": ["The learned potential PET-MAD, first guess at the structure, which DFT may not use (8 atoms): 13 s on 4 vCPUs (Intel Xeon).", "r²SCAN single point, 15 runs: from 4 s (8 atoms, 432 k-points, light settings) to 17 s (16 atoms, 216 k-points, spin-polarised, light settings) on 4 vCPUs (AMD EPYC), summing to 1.9 min.", "r²SCAN single point (16 atoms, 256 k-points, spin-polarised, light settings): 13 s on 16 vCPUs (AMD EPYC).", "r²SCAN relaxation (8 atoms, 7×7×7 k-mesh, 4 steps): 9 s on 4 vCPUs (AMD EPYC).", "r²SCAN single point with band energies (8 atoms, 432 k-points, bands at 72 k-points): 8 s on 4 vCPUs (AMD EPYC).", "Together these used 13 vCPU-minutes."]}}